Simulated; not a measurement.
{"formula": "Ag3ReBr7", "space_group": "Cm", "property": "orbital make-up of the electronic states", "method": {"name": "r²SCAN+rVV10, with Löwdin's projections of the states", "program": "our DFT code", "known_error": "In our tests on 61 crystals, our DFT code and VASP agreed within 0.05 eV on a centre and 1 point on a share nine times in ten, but another choice of orbitals often changes a share by 10 to 60% of itself, and typically moves a centre by 0.1 eV, or by 0.3 for an early metal's d and 0.7 for a metal's p."}, "notes": ["Our DFT code projects the states on free atoms' orbitals, made orthogonal by Löwdin's method, and our own script averages over energy, so counts and shares are approximate.", "A shell's centre is the mean energy of the middle 80% of its filled states, over all its element's atoms, and its marks are the means around their 10% and 90% points. Its count includes its share of the bonds, so a formally empty shell has one too.", "Energies are from the valence-band top, and states are counted down to −12 eV, or −17 for Br 4p. A shell may have gaps between its marks, so its centre is a mean and needn't be a level. Weight in a distant band can pull a mark far out, and the centre too.", "The shares of the highest filled and the lowest empty state are means over any states that are degenerate with them. Those within 0.3 eV can differ, since a flatter band nearby can outweigh that state.", "The rest of the states lies in shells that aren't named, such as most elements' outer s, or in no orbital, as between the atoms. Most metals' empty p shells aren't projected on, so their neighbours' counts and shares take in part of that weight.", "These states are calculated without spin–orbit coupling, which would split Br 4p and Re 5d.", "The remaining notes are on the crystal's structure and ground state.", "A non-collinear magnetic order, of which none was calculated, may be lower.", "Without a U, the gap in r²SCAN+rVV10 of a compound with moments on an open d shell can be several times too narrow.", "With spin–orbit coupling a gap in r²SCAN+rVV10 is usually too narrow, so it needn't be nearer the real one than the gap without.", "The magnetic orders were compared without spin–orbit coupling, which is strong on Re, and can change which is lowest.", "r²SCAN+rVV10 can choose the wrong magnetic order, or give one to a crystal that really has none."], "caution": "The crystal's structure or ground state is in some doubt; see the notes after the results.", "structure": {"cell": {"a": 12.632, "b": 7.53, "c": 7.374, "beta": 117.53}, "sites": [["Ag", "2a", 0, 0, 0], ["Ag", "4b", 0.2424, 0.2001, 0.5349], ["Re", "2a", 0.6223, 0, 0.9697], ["Br", "2a", 0.5174, 0, 0.1764], ["Br", "2a", 0.7356, 0, 0.7502], ["Br", "2a", 1.0534, 0, 0.3848], ["Br", "4b", 0.26, 0.2587, 0.1731], ["Br", "4b", 0.4833, 0.2354, 0.7298]], "relaxed_in": "r²SCAN+rVV10", "starting_structure": "a calculated one from the Alexandria database"}, "values": {"filled_shells": {"Ag 4d": {"electrons_per_atom": 9.9, "centre_eV": -2.57, "lower_mark_eV": -3.9, "upper_mark_eV": -1.1}, "Re 5d": {"electrons_per_atom": 5.2, "centre_eV": -3.01, "lower_mark_eV": -4.9, "upper_mark_eV": -0.3}, "Br 4p": {"electrons_per_atom": 5.4, "centre_eV": -2.78, "lower_mark_eV": -4.8, "upper_mark_eV": -0.8}}, "shares_within_0.3_eV_of_the_valence_band_top_percent": {"Br 4p": 55, "Re 5d": 28, "Ag 4d": 16, "the rest": 2}, "shares_within_0.3_eV_of_the_conduction_band_bottom_percent": {"Re 5d": 72, "Br 4p": 20, "Ag 4d": 1, "the rest": 7}, "shares_of_the_highest_filled_state_percent": {"Br 4p": 54, "Re 5d": 32, "Ag 4d": 13, "the rest": 1}, "shares_of_the_lowest_empty_state_percent": {"Re 5d": 72, "Br 4p": 17, "Ag 4d": 1, "the rest": 10}}, "ground_state": {"method": "r²SCAN+rVV10", "program": "our DFT code", "energy_above_hull_meV_per_atom": 55, "magnetic_order": "antiferromagnetic"}, "notes_on_the_results": {"notes": ["The remaining notes are on the crystal's structure and ground state.", "The crystal's relaxation moved far from the starting structure.", "The crystal's strongest bonds, judged by their lengths, formed layers before its relaxation, and now form a three-dimensional network."]}, "run_times": {"this_property": ["Our DFT code, r²SCAN+rVV10 single point with density of states (22 atoms, 36 k-points, 336-point k-mesh for the density of states, spin-polarised): 22 min on 16 vCPUs (Intel Xeon)."]}}